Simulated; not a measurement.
{"formula": "CuAu", "space_group": "Imma", "property": "Mössbauer parameters", "of": {"nucleus": "197Au"}, "method": {"name": "r²SCAN", "program": "dft", "known_error": "Those of linear gold(I) were 11 to 38% too small, and those of square-planar gold(III) up to 1.9 mm/s off, most of all where the measured one is near zero."}, "notes": ["Spin–orbit coupling is left out, which can move the gradients at and beside Au. In our tests it moved some heavy elements' by next to nothing, and Bi's in Bi₂Se₃ by over half.", "Where the asymmetry is near 1, the signs and Vzz's axis say little."], "values": {"sites": {"Au1": {"isomer_shift_mm_per_s": null, "quadrupole_splitting_mm_per_s": 0.94, "Vzz_1e21_V_per_m2": 8.84, "asymmetry": 0.11, "Vzz_axis": "along a"}, "Au2": {"isomer_shift_mm_per_s": null, "quadrupole_splitting_mm_per_s": 0.77, "Vzz_1e21_V_per_m2": 7.24, "asymmetry": 0.01, "Vzz_axis": "along a"}, "Au3": {"isomer_shift_mm_per_s": null, "quadrupole_splitting_mm_per_s": 0.75, "Vzz_1e21_V_per_m2": 7.11, "asymmetry": 0.0, "Vzz_axis": "along a"}, "Au4": {"isomer_shift_mm_per_s": null, "quadrupole_splitting_mm_per_s": 0.74, "Vzz_1e21_V_per_m2": 6.96, "asymmetry": 0.05, "Vzz_axis": "along a"}, "Au5": {"isomer_shift_mm_per_s": null, "quadrupole_splitting_mm_per_s": -0.58, "Vzz_1e21_V_per_m2": -4.93, "asymmetry": 0.85, "Vzz_axis": "along c"}}}, "structure": {"cell": {"a": 3.62, "b": 4, "c": 40.198}, "sites": [["Cu", "4e", 0, 0.25, 0.0249], ["Cu", "4e", 0, 0.25, 0.1247], ["Cu", "4e", 0, 0.25, 0.2266], ["Cu", "4e", 0, 0.25, 0.8252], ["Cu", "4e", 0, 0.25, 0.9251], ["Au", "4e", 0, 0.25, 0.3255], ["Au", "4e", 0, 0.25, 0.4253], ["Au", "4e", 0, 0.25, 0.5249], ["Au", "4e", 0, 0.25, 0.6246], ["Au", "4e", 0, 0.25, 0.7237]], "relaxed_in": "r²SCAN", "starting_structure": "a calculated one from the Materials Project"}, "ground_state": {"method": "r²SCAN", "program": "dft", "energy_above_hull_meV_per_atom": 0, "magnetic_order": "none"}, "notes_on_the_results": {"notes": ["The parameters are for atoms at rest. Velocities are for the γ ray of 77.3 keV. The splitting has the sign of eQVzz, for the ground level's tabulated quadrupole moment Q of +547 mb (Stone, IAEA, INDC(NDS)-0833, 2021). A site's number counts its element's sites in the structure's order.", "At Au1 the isomer shift comes out as +1.44 mm/s.", "At Au2 the isomer shift comes out as +1.44 mm/s.", "At Au3 the isomer shift comes out as +1.43 mm/s.", "At Au4 the isomer shift comes out as +1.44 mm/s.", "At Au5 the isomer shift comes out as +1.37 mm/s.", "By Löwdin's projections in the DFT code, Au1's d orbitals hold 9.76 electrons, and dxy + dx²−y² − (dxz + dyz)/2 − dz² is −0.02, with z along the axis of Vzz; Au2's d orbitals hold 9.75 electrons, and dxy + dx²−y² − (dxz + dyz)/2 − dz² is −0.02, with z along the axis of Vzz; Au3's d orbitals hold 9.75 electrons, and dxy + dx²−y² − (dxz + dyz)/2 − dz² is −0.02, with z along the axis of Vzz. These counts move charge from anions to cations, so they compare only between sites with like neighbours, and to about 0.03 electron. A positive imbalance makes Vzz more positive, but uneven p orbitals, which aren't counted, often outweigh it.", "The isomer shift is against a source in Pt, from the density at the nucleus by a straight line that is fitted to the measured shifts of 12 sites. It misses those by nearly a fifth of their range, so the shift isn't given as a value."]}, "run_times": {"this_property": ["r²SCAN single point with electric field gradients (20 atoms, 648 k-points): 32 s on 16 vCPUs (Intel Xeon).", "r²SCAN single point with electric field gradients on a coarser k-mesh as a check (20 atoms, 320 k-points): 2.6 min on 4 vCPUs (Intel Xeon).", "r²SCAN single point (20 atoms, 320 k-points): 30 s on 16 vCPUs (AMD EPYC).", "Together these used 27 vCPU-minutes."]}}